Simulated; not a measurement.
{"formula": "ZnBeO2", "space_group": "I-42d", "property": "Raman spectrum", "method": {"name": "harmonic modes at Γ, from force constants, Born charges and Raman tensors by perturbation theory in r²SCAN, with Placzek's formula for a powder's areas at 532 nm and 300 K, off resonance", "program": "The DFT code, with our own scripts for the modes, their symmetries and their areas", "known_error": "In our tests on 40 insulators, half of 110 measured Raman lines were met within 1.4%, and nine in ten within 7%; the line of largest area was the one that is measured strongest in 8 of 10 crystals (whose spectra we took from memory), and no efficiency was set against a measured one."}, "notes": ["Strongest means of largest area. Widths aren't calculated, and a narrow line may stand taller.", "Only a few kinds of bond are examined in naming a mode's motion, so it may also stretch others.", "Stability away from Γ wasn't calculated.", "The remaining notes are on the crystal's structure and ground state.", "The gap in r²SCAN is typically 20 to 30% too narrow, by our tests."], "structure": {"cell": {"a": 4.256, "c": 7.915}, "sites": [["Zn", "4a", 0, 0, 0], ["Be", "4b", 0, 0, 0.5], ["O", "8d", 0.312, 0.25, 0.125]], "relaxed_in": "r²SCAN", "starting_structure": "a calculated one from the Materials Project"}, "values": {"lines_allowed_by_symmetry": 13, "strongest_line_cm-1": 570, "strongest_line_percent_of_area": 71, "strongest_line_efficiency_1e-9_per_cm_per_sr": 75, "total_efficiency_1e-9_per_cm_per_sr": 110, "lines": [{"frequency_cm-1": 174, "symmetry": "E", "area_percent_of_strongest": 1, "kinetic_energy_and_motion": "Zn 88%"}, {"frequency_cm-1": 190, "symmetry": "B1", "area_percent_of_strongest": "<1", "kinetic_energy_and_motion": "Zn 96%"}, {"frequency_cm-1": 242, "symmetry": "B2", "area_percent_of_strongest": "<1", "kinetic_energy_and_motion": "O 46%, Zn 37%, Be 16%"}, {"frequency_cm-1": 337, "symmetry": "E", "area_percent_of_strongest": 4, "kinetic_energy_and_motion": "O 50%, Zn 37%"}, {"frequency_cm-1": 479, "symmetry": "E", "area_percent_of_strongest": 7, "kinetic_energy_and_motion": "O 90%"}, {"frequency_cm-1": 550, "symmetry": "E", "area_percent_of_strongest": 7, "kinetic_energy_and_motion": "O 88%"}, {"frequency_cm-1": 567, "symmetry": "B2", "area_percent_of_strongest": 7, "kinetic_energy_and_motion": "O 86%"}, {"frequency_cm-1": 570, "symmetry": "A1", "area_percent_of_strongest": 100, "kinetic_energy_and_motion": "O 100%"}, {"frequency_cm-1": 578, "symmetry": "B1", "area_percent_of_strongest": 5, "kinetic_energy_and_motion": "O 97%"}, {"frequency_cm-1": 662, "symmetry": "E", "area_percent_of_strongest": "<1", "kinetic_energy_and_motion": "Be 84%, O 16%; stretches Be–O"}, {"frequency_cm-1": 675, "symmetry": "B2", "area_percent_of_strongest": 1, "kinetic_energy_and_motion": "Be 62%, O 38%; stretches Be–O"}, {"frequency_cm-1": 710, "symmetry": "E", "area_percent_of_strongest": 3, "kinetic_energy_and_motion": "Be 85%; stretches Be–O"}, {"frequency_cm-1": 722, "symmetry": "B1", "area_percent_of_strongest": 2, "kinetic_energy_and_motion": "Be 99%; stretches Be–O"}], "optical_modes_by_where_symmetry_allows_them": {"Raman": "A1 + 3B1", "Raman and infrared": "3B2 + 6E", "neither Raman nor infrared": "2A2"}, "mean_electronic_permittivity": 3.57}, "ground_state": {"method": "r²SCAN", "program": "dft", "energy_above_hull_meV_per_atom": 43, "magnetic_order": "none"}, "notes_on_the_results": {"notes": ["In the vibration at 570 cm⁻¹, with the largest move of an atom taken as 0.1 Å, the first-order changes of length include +0.05 Å for Be–O (1.66 Å long) and −0.07 Å for Zn–O (1.97 Å long).", "Polar modes are given at their transverse frequencies, with only the Raman area that is scattered within about 15 cm⁻¹ of those. Their longitudinal and oblique waves scatter at other frequencies, up to 903 cm⁻¹, and are left out of the lines, the total and the shares."]}, "run_times": {"this_property": ["r²SCAN DFPT Γ-point phonons, permittivity and Born charges with their ground state (8 atoms, 128 k-points, further k-points of its own for the field's response): 15 s on 4 vCPUs (AMD EPYC 9R45).", "r²SCAN DFPT Raman tensors and χ⁽²⁾ with their ground state (8 atoms, 4×4×4 k-mesh, 6×6×6 k-mesh for the density and further k-points of its own for the field's response): 17 s on 16 vCPUs (AMD EPYC).", "Together these used 5.5 vCPU-minutes."]}}